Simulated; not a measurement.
{"formula": "HfMoC2", "space_group": "R3m", "property": "orbital make-up of the electronic states", "method": {"name": "r²SCAN, with Löwdin's projections of the states", "program": "our DFT code", "known_error": "In our tests on 61 crystals, our DFT code and VASP agreed within 0.05 eV on a centre and 1 point on a share nine times in ten, but another choice of orbitals often changes a share by 10 to 60% of itself, and typically moves a centre by 0.1 eV, or by 0.3 for an early metal's d and 0.7 for a metal's p."}, "notes": ["Our DFT code projects the states on free atoms' orbitals, made orthogonal by Löwdin's method, and our own script averages over energy, so counts and shares are approximate.", "A shell's centre is the mean energy of the middle 80% of its filled states, over all its element's atoms, and its marks are the means around their 10% and 90% points. Its count includes its share of the bonds, so a formally empty shell has one too.", "Energies are from the Fermi level, and states are counted down to −17 eV. A shell may have gaps between its marks, so its centre is a mean and needn't be a level. Weight in a distant band can pull a mark far out, and the centre too.", "Densities of states are of both spins, and are converged to about 5%, except beside narrow peaks and in dips. Those at the Fermi level are averaged over about 0.1 eV, so beside a steep edge they take in its tail.", "The rest of the states lies in shells that aren't named, such as most elements' outer s, or in no orbital, as between the atoms. Most metals' empty p shells aren't projected on, so their neighbours' counts and shares take in part of that weight.", "These states are calculated without spin–orbit coupling, which would split Hf 5d."], "structure": {"cell": {"a": 3.115, "c": 16.293}, "sites": [["Hf", "3a", 0, 0, 0], ["Mo", "3a", 0, 0, 0.1762], ["C", "3a", 0, 0, 0.427], ["C", "3a", 0, 0, 0.5855]], "relaxed_in": "r²SCAN", "starting_structure": "a calculated one from the Alexandria database"}, "values": {"filled_shells": {"Hf 5d": {"electrons_per_atom": 2.8, "centre_eV": null, "lower_mark_eV": null, "upper_mark_eV": -2.2}, "Mo 4d": {"electrons_per_atom": 4.9, "centre_eV": -4.11, "lower_mark_eV": null, "upper_mark_eV": -1.6}, "C 2p": {"electrons_per_atom": 3.3, "centre_eV": -4.28, "lower_mark_eV": -6.5, "upper_mark_eV": -2.2}}, "states_at_the_fermi_level_per_eV_per_atom": 0.024, "mean_states_per_eV_per_atom_in_ranges_from_the_fermi_level": {"−1.5 to 0 eV": 0.1, "−0.3 to 0 eV": 0.01, "0 to 0.3 eV": 0.11, "0 to 1.5 eV": 0.42}, "shares_at_the_fermi_level_percent": {"Hf 5d": 44, "Mo 4d": 40, "C 2p": 14, "the rest": 2}, "states_at_the_fermi_level_per_eV_per_atom_of_its_element": {"Hf 5d": 0.042, "Mo 4d": 0.038, "C 2p": 0.007}}, "ground_state": {"method": "r²SCAN", "program": "our DFT code", "energy_above_hull_meV_per_atom": 103, "magnetic_order": "none"}, "notes_on_the_results": {"notes": ["Part of Hf 5d lies far down, among the s bands, which pull its lower mark down to −11.7 eV, and can pull its centre too, which comes out at −4.98 eV, so neither is given as a value.", "Part of Mo 4d lies far down, among the s bands, which pull its lower mark down to −9.2 eV, so that isn't given as a value.", "Within 1.5 eV of the Fermi level the density of states, per eV and atom and averaged over about 0.1 eV, is highest (0.61) at the upper end of that range. Within 1.5 eV of the Fermi level it is lowest (0.010) at −0.15 eV."]}, "run_times": {"this_property": ["Our DFT code, r²SCAN single point with density of states (4 atoms, 13×13×13 k-mesh, 25×25×25 k-mesh for the density of states): 18 s on 16 vCPUs (AMD EPYC)."]}}